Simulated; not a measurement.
{"formula": "Cs2PdIrO6", "space_group": "P-3m1", "property": "refractive index and optical absorption", "method": {"name": "r²SCAN by independent particles, moved to HSE06's gap, without excitons, local fields, phonons or spin–orbit coupling", "program": "dft", "known_error": "We have no test on magnets, and in our tests on 54 other crystals with direct gaps over 1.2 eV, it missed the refractive index measured below the gap by 3% on average."}, "notes": ["Spin–orbit coupling, which is left out, may change the gap and this spectrum.", "The onsets share the error of HSE06's gap. In our one test on a magnet of a 4d or 5d metal HSE06's gap was about 2 eV wider than the measured one, and in 44 magnetic insulators of 3d metals it missed by 0.7 eV on average.", "The remaining notes are on the crystal's structure and ground state.", "With spin–orbit coupling a gap in r²SCAN is usually too narrow, so it needn't be nearer the real one than the gap without.", "The magnetic orders were compared without spin–orbit coupling, which is strong on Ir, and can change which is lowest.", "r²SCAN can choose the wrong magnetic order, or give one to a crystal that really has none."], "caution": "Some of these results are doubtful; see the notes after them.", "values": {"refractive_index_at_long_wavelengths": 2.28, "electronic_permittivity": 5.2, "refractive_index_at_589_nm": 2.79, "refractive_index_at_589_nm_by_polarisation": {"across c": 2.34, "along c": 3.53}, "birefringence_at_long_wavelengths": 0.607, "birefringence_at_589_nm": 1.245, "abbe_number": null, "onset_of_direct_absorption_at_1_per_μm_eV": 2.18, "onset_above_band_gap_eV": 0.08, "onset_of_direct_absorption_at_10_per_μm_eV": 2.22, "direct_absorption_at_589_nm_per_μm": 0, "efficiency_of_an_ideal_solar_cell_0.5_μm_thick_by_direct_absorption_percent": 14.1}, "structure": {"cell": {"a": 6.362, "c": 5.287}, "sites": [["Cs", "2d", "1/3", "2/3", 0.2311], ["Pd", "1a", 0, 0, 0], ["Ir", "1b", 0, 0, 0.5], ["O", "6i", 0.1338, 0.8662, 0.7389]], "relaxed_in": "r²SCAN", "starting_structure": "a calculated one from the Alexandria database"}, "ground_state": {"method": "r²SCAN", "program": "dft", "energy_above_hull_meV_per_atom": 6, "magnetic_order": "antiferromagnetic"}, "notes_on_the_results": {"notes": ["Every transition is moved up by 1.17 eV, which makes the least direct gap 2.15 eV, as in HSE06. The band gap in HSE06 is 2.10 eV, and without phonons nothing is absorbed between the two.", "The transition across r²SCAN's least direct gap is forbidden or nearly so: its Kane energy 2|p|²/m is under 0.01 eV. The first transition at that point whose mean Kane energy is 1 eV or more lies 2.67 eV higher. But absorption is strong just above that gap, so the transition across the least direct gap doesn't describe the edge.", "The polarisations' onsets lie close together: their spread, from where one reaches 1 per μm to where all do, is 0.03 eV.", "Up to 9 eV, the mean ε₂, smoothed by 0.1 eV, has 5 peaks, of which the lowest in energy and the most prominent are 3.4 at 2.3 eV, 9.5 at 3.2 eV, 11 at 4.7 eV and 5.8 at 7.6 eV.", "The mean index doesn't rise from 656 nm to 486, where it is 2.55 and 2.50, so it has no Abbe number.", "Sunlight (AM1.5G) offers 12.6 mA/cm² above the band gap of 2.10 eV, of which a film 500 nm thick on a mirror, with no reflection at its front, absorbs 8.6. With only the radiative loss of a perfect absorber with that gap, a film's efficiency would be 14.1%. That is as uncertain as the absorption near the edge.", "The shift exceeds the gap that it corrects, so the strength of the absorption near the edge is uncertain. Where that absorption is strong, the index is uncertain too, even at long wavelengths. In a magnet one shift for all transitions is crude, and those within an ion's own shell, which colour many such crystals, are missing. If p, d or f levels of Ir form a band edge, spin–orbit coupling mixes them, which can brighten a weak or forbidden transition, though not one that parity forbids.", "The order of its spins splits polarisations that the given structure makes alike, so the spread of the onsets is unsure, and the birefringence may owe something to that order.", "The remaining notes are on the crystal's structure and ground state.", "Without a U, the gap in r²SCAN of a compound with moments on an open d shell can be several times too narrow."]}, "run_times": {"this_property": ["HSE06 single point with band energies (20 atoms, 24 k-points, bands at 4 k-points, spin-polarised): 96 s on 16 vCPUs (Intel Xeon).", "r²SCAN single point with independent-particle optics (20 atoms, 144 k-points, 182 bands, k·p interpolation between the k-points, spin-polarised): 8.6 min on 16 vCPUs (Intel Xeon).", "r²SCAN single point with independent-particle optics (20 atoms, 144 k-points, 1 k-point for the optics, 48 empty bands, spin-polarised): 53 s on 16 vCPUs (Intel Xeon).", "Together these used 2.9 vCPU-hours."]}}